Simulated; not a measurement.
{"formula": "Tl3Ce3PaS8", "space_group": "R-3m", "property": "refractive index and optical absorption", "method": {"name": "r²SCAN+rVV10 by independent particles, moved to HSE06's gap, without excitons, local fields, phonons or spin–orbit coupling", "program": "dft", "known_error": "We have no test on magnets, and in our tests on 54 other crystals with direct gaps over 1.2 eV, it missed the refractive index measured below the gap by 3% on average."}, "notes": ["Spin–orbit coupling, which is left out, splits a partly filled f shell, and may change the gap and this spectrum markedly.", "The onsets share the error of HSE06's gap. We have no test on such magnets, and in our tests on four magnetic dioxides of actinides HSE06 missed the measured gap by 0.3 eV on average.", "The remaining notes are on the crystal's structure and ground state.", "Few compounds of Pa have been made, so a missing competing phase is likelier than usual.", "r²SCAN leaves the 4f electron of trivalent Ce at the Fermi level, which can make an insulator a metal. A partly filled 4f shell has several states in r²SCAN, and a calculation can end in one that is up to 0.1 eV per atom above the lowest.", "A partly filled 5f shell has several states in r²SCAN, and a calculation can end in one that is up to 0.1 eV per atom above the lowest, with another gap and another ranking of the magnetic orders.", "r²SCAN puts the filled 5f levels of protactinium too high and the empty ones too low, so the real gap may be much wider than r²SCAN's.", "With spin–orbit coupling a gap in r²SCAN+rVV10 is usually too narrow, so it needn't be nearer the real one than the gap without.", "r²SCAN+rVV10 can choose the wrong magnetic order, or give one to a crystal that really has none."], "caution": "Some of these results are doubtful; see the notes after them.", "structure": {"cell": {"a": 8.352, "c": 22.153}, "sites": [["Tl", "9d", 0.5, 0, 0.5], ["Ce", "9e", 0.5, 0, 0], ["Pa", "3a", 0, 0, 0], ["S", "6c", 0, 0, 0.2651], ["S", "18h", 0.1598, 0.8402, 0.0666]], "relaxed_in": "r²SCAN+rVV10", "starting_structure": "a calculated one from the Alexandria database"}, "values": {"refractive_index_at_long_wavelengths": 2.36, "electronic_permittivity": 5.57, "refractive_index_at_589_nm": 2.41, "refractive_index_at_589_nm_by_polarisation": {"across c": 2.4, "along c": 2.44}, "birefringence_at_long_wavelengths": 0.071, "birefringence_at_589_nm": 0.046, "abbe_number": null, "onset_of_direct_absorption_at_1_per_μm_eV": 1.95, "onset_above_band_gap_eV": 0.0, "onset_of_direct_absorption_at_10_per_μm_eV": 4.49, "direct_absorption_at_589_nm_per_μm": 2.6, "efficiency_of_an_ideal_solar_cell_0.5_μm_thick_by_direct_absorption_percent": 22.1}, "ground_state": {"method": "r²SCAN+rVV10", "program": "dft", "energy_above_hull_meV_per_atom": 49, "magnetic_order": "antiferromagnetic", "kind_of_order_is_decided_in_this_method": false}, "notes_on_the_results": {"notes": ["Every transition is moved up by 1.36 eV, which makes the least direct gap 1.95 eV, as in HSE06. That is also its band gap.", "The transition across r²SCAN+rVV10's least direct gap is forbidden or nearly so: its Kane energy 2|p|²/m is under 0.01 eV. The first transition at that point whose mean Kane energy is 1 eV or more lies 2.81 eV higher.", "Some polarisation reaches 1 per μm at 1.95 eV, and at 2.28 eV all of them do, a spread of 0.33 eV. By axis, it is first reached at 1.95 eV across c and 2.28 eV along c. In between, the strongest absorption falls back to 2.0 per μm, at 2.14 eV.", "Up to 9 eV, the mean ε₂, smoothed by 0.1 eV, has peaks of 1.1 at 2.2 eV and 11 at 6.5 eV.", "Light of 589 nm lies above the direct gap, so the index there is the real part of a complex one, which we haven't tested and which can change fast with the wavelength. The mean index doesn't rise from 656 nm to 486, where it is 2.58 and 2.42, so it has no Abbe number.", "Sunlight (AM1.5G) offers 15.7 mA/cm² above the band gap of 1.95 eV, of which a film 500 nm thick on a mirror, with no reflection at its front, absorbs 14.5. With only the radiative loss of a perfect absorber with that gap, a film's efficiency would be 22.1%. That is as uncertain as the absorption near the edge.", "The shift exceeds the gap that it corrects, so the strength of the absorption near the edge is uncertain. Where that absorption is strong, the index is uncertain too, even at long wavelengths. In a magnet one shift for all transitions is crude, and those within an ion's own shell, which colour many such crystals, are missing. With Tl and Pa, spin–orbit coupling could lower the edge by anything from almost nothing to about 1.2 eV, and no value from this spectrum is corrected for that. If p, d or f levels of Tl and Pa form a band edge, spin–orbit coupling mixes them, which can brighten a weak or forbidden transition, though not one that parity forbids, and can shrink the spread between polarisations. r²SCAN+rVV10 misplaces the f levels of Ce and Pa, so the transitions from or to them are unreliable.", "The remaining notes are on the crystal's structure and ground state.", "The ground state's moments on protactinium are the spins alone, without the orbital moments that spin–orbit coupling brings. The real moments on protactinium, and their order, may be quite different, or they may vanish.", "The ground state's band edges weren't searched for again with spin–orbit coupling, so its gap with that may be too wide."]}, "run_times": {"this_property": ["HSE06 single point with band energies, 2 runs (30 atoms, 16 k-points, bands at 2 k-points, spin-polarised): 13 to 18 min each on 32 vCPUs (Intel Xeon).", "PBEsol+U single point, with its SCF unconverged (30 atoms, 4 k-points, spin-polarised): 8.3 min on 4 vCPUs (Intel Xeon).", "PBEsol+U single point, 4 runs (30 atoms, 4 k-points, spin-polarised): 51 s to 10 min each on 4 vCPUs (Intel Xeon), summing to 27 min.", "PBEsol+U single point, 2 runs (30 atoms, 4 k-points, spin-polarised): 5.9 to 8.6 min each on 16 vCPUs.", "PBEsol+U search for the lowest filling of the orbitals (30 atoms, 4 k-points, spin-polarised, light settings): 5.3 min on 4 vCPUs (Intel Xeon).", "r²SCAN+rVV10 single point with independent-particle optics, 2 runs (30 atoms, 49 k-points, spin-polarised): 11 min (1 k-point for the optics, 143 empty bands) and 75 min (252 empty bands, k·p interpolation between the k-points) on 16 vCPUs (Intel Xeon).", "Together these used 46 vCPU-hours."]}}